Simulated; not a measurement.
{"formula": "BiTaW2O10", "space_group": "Amm2", "property": "spontaneous polarisation and its reversal", "method": {"name": "r²SCAN, with a search for a non-polar structure from which the Berry phase could be followed, at 0 K", "program": "The DFT code, with our own scripts for that search", "known_error": "In our tests on eight crystals a second program repeated the reference's energy within about 4 meV per atom, but those references all had sound paths to their crystals, and lay less than 200 meV per atom above them."}, "notes": ["The reference was relaxed with its symmetry held, and is given with its own axes, origin and order of sites.", "The search went on to far references, which take a large shear, or a shift of over 1.2 Å for some atom or 0.56 Å as a root mean square.", "Of four far references that were found, DFT was given only the one that a learned potential, PET-OMat, chose after relaxing each itself. No value here is the potential's.", "References were sought only in the crystal's primitive cell. An antipolar order that needs a larger cell wasn't tried, and could lie far lower, even below the crystal.", "The values leave out spin–orbit coupling.", "The remaining notes are on the crystal's structure and ground state.", "The gap in r²SCAN is typically 20 to 30% too narrow, by our tests."], "caution": "Some of these results are doubtful; see the notes after them.", "structure": {"cell": {"a": 3.77, "b": 12.885, "c": 7.786}, "sites": [["Bi", "2a", 0, 0, 0], ["Ta", "2a", 0, 0, 0.4768], ["W", "4d", 0, 0.2454, 0.7435], ["O", "2b", 0.5, 0, 0.4343], ["O", "2b", 0.5, 0, 0.8745], ["O", "4d", 0, 0.1128, 0.2775], ["O", "4d", 0, 0.1126, 0.636], ["O", "4d", 0, 0.2017, 0.9607], ["O", "4e", 0.5, 0.2521, 0.2127]], "relaxed_in": "r²SCAN", "starting_structure": "a calculated one from the Alexandria database"}, "values": {"spontaneous_polarisation_μC_per_cm2": null, "switching_barrier_upper_bound_meV_per_atom": null, "polar_well_depth_upper_bound_meV_per_atom": null, "ideal_switching_field_upper_bound_MV_per_cm": null, "reference_energy_above_the_crystal_meV_per_atom": 63.7, "reference_structure": {"space_group": "Cmmm", "cell": {"a": 7.434, "b": 12.888, "c": 3.916}, "sites": [["Bi", "2a", 0, 0, 0], ["Ta", "2b", 0.5, 0, 0], ["W", "4e", 0.25, 0.25, 0], ["O", "2c", 0.5, 0, 0.5], ["O", "2d", 0, 0, 0.5], ["O", "4f", 0.25, 0.25, 0.5], ["O", "4i", 0, 0.2125, 0], ["O", "8p", 0.1952, 0.3939, 0]]}}, "ground_state": {"method": "r²SCAN", "program": "dft", "energy_above_hull_meV_per_atom": 101, "magnetic_order": "none"}, "notes_on_the_results": {"notes": ["No polarisation or barrier is given. The reference is a non-polar structure halfway to the reversed crystal, but it has no gap, or one under 0.15 eV, in r²SCAN (whose gaps are usually too narrow). Each atom is taken straight to a nearby place of its kind in the reversed copy, so routes on which a group turns far, and most on which layers slide, aren't tried.", "With no path to it, a reference this high says little of how firmly the crystal is polar, and no depth is given for the polar well.", "A far one, in space group Cmmm, lies 414 meV per atom above the crystal. It gives no polarisation, since it has no gap, or one under 0.15 eV, in r²SCAN (whose gaps are usually too narrow)."]}, "run_times": {"this_property": ["r²SCAN relaxation, 2 runs (14 atoms, 54 k-points): 15 s (7 steps) and 51 s (15 steps) on 4 vCPUs (Intel Xeon).", "r²SCAN relaxation, 4 runs (14 atoms): from 10 s (210 k-points, 6 steps) to 42 s (420 k-points, 6 steps) on 16 vCPUs, summing to 82 s.", "The learned potential PET-OMat, screening of polarisation-switching paths (14 atoms, 4 paths): 36 s on 4 vCPUs (Intel Xeon).", "Together these used 29 vCPU-minutes."]}}